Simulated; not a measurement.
{"formula": "PtSnO4", "space_group": "C2/m", "property": "one free layer's structure and bands, and the energy to peel it off the crystal", "method": {"name": "r²SCAN+rVV10, with HSE06 for the gap that is marked so", "program": "dft", "known_error": "In our tests its exfoliation energies lay within the wide scatter of measurements for three crystals and 35% under the one measurement for a fourth, the gaps of 11 monolayers were on average a fifth narrower than tunnelling spectra give on a substrate (which itself narrows them), and the ionisation energies of three dichalcogenides were within 0.15 eV of the usual values on a substrate, so that with the narrow gaps their affinities came out 0.4 to 0.6 eV too large, while wide-gap BN's ionisation energy was 1.5 eV too small. Those tests were all without HSE06."}, "notes": ["X lies along the layer's a, and Y along its b.", "The layer's other figures leave out spin–orbit coupling.", "The shortest contact between the crystal's layers is O–O.", "The layer was relaxed with about 14 Å of vacuum between its images, keeping its symmetry, and wasn't tested for distortions or unstable vibrations. Its cell is converged to about 0.3% by its stress, with any steps made between relaxations in fixed cells.", "The space group and the ground state are the bulk crystal's, as are the sizes of the errors in the later notes, though their warnings about the method hold for the layer too.", "The remaining notes are on the crystal's structure and ground state.", "In our tests on compounds of Rh, Ir, Pd, Pt or Au with oxygen or a halogen, the gap in r²SCAN+rVV10 was typically 30 to 50% narrower than HSE06's, which may itself be too wide."], "caution": "Some of these results are doubtful; see the notes after them.", "structure": {"free_layer": {"layer_group_in_its_standard_setting": "p2/m11", "cell": {"a": 3.148, "b": 5.432, "gamma": 90.0}, "columns": ["element", "x", "y", "height_Å"], "atoms": [["Pt", 0.0, 0.0, 0.0], ["Sn", 0.5, 0.5, 0.0], ["O", 0.0, 0.3253, -0.985], ["O", 0.5, 0.8438, -0.964], ["O", 0.5, 0.1562, 0.964], ["O", 0.0, 0.6747, 0.985]], "relaxed_in": "r²SCAN+rVV10"}, "bulk_crystal": {"cell": {"a": 8.518, "b": 3.174, "c": 5.467, "beta": 102.75}, "sites": [["Pt", "2a", 0, 0, 0], ["Sn", "2d", 0, 0.5, 0.5], ["O", "4i", 0.1171, 0, 0.3643], ["O", "4i", 0.3873, 0, 0.1172]], "relaxed_in": "r²SCAN+rVV10", "starting_structure": "a calculated one from the Alexandria database"}}, "values": {"exfoliation_energy_meV_per_Å2": 29.5, "exfoliation_energy_meV_per_atom": 85, "layer_band_gap_eV": 2.52, "layer_gap_is_direct": null, "layer_least_direct_gap_eV": 2.52, "layer_least_direct_gap_at": "Y", "layer_band_gap_hse06_eV": 3.79, "layer_band_gap_with_spin_orbit_eV": 2.47, "layer_ionisation_energy_eV": 7.71, "layer_electron_affinity_eV": 5.19, "layer_magnetic_order": "none", "layer_thickness_between_outermost_nuclei_Å": 1.97, "layer_strain_when_freed_percent": {"least": -0.8, "greatest": -0.7}, "layer_spacing_in_the_crystal_Å": 4.15, "shortest_contact_between_layers_Å": 2.88}, "ground_state": {"method": "r²SCAN+rVV10", "program": "dft", "energy_above_hull_meV_per_atom": 132, "magnetic_order": "none"}, "notes_on_the_results": {"notes": ["The layer's gap comes out indirect, with its valence top at S and its conduction bottom at Y, but by under 0.1 eV, too little for the method to settle.", "In HSE06, by the DFT code, at the same positions and without spin–orbit coupling, the layer's gap is 3.79 eV, direct or nearly so. The crystal's gap in HSE06 is 3.80 eV.", "In the DFT code's r²SCAN+rVV10, the layer's gap is 2.47 eV with spin–orbit coupling and 2.52 eV without.", "The remaining notes are on the crystal's structure and ground state.", "Another structure of this formula, one from OQMD in space group Cmmm, lies 102 meV per atom below the crystal."]}, "run_times": {"this_property": ["r²SCAN+rVV10 single point, 13 runs (6 atoms): from 5 s (245 k-points) to 8 s (20 k-points, cell with vacuum) on 4 vCPUs (AMD EPYC), summing to 88 s.", "r²SCAN+rVV10 relaxation in a fixed cell, 4 runs (6 atoms, 35 k-points, cell with vacuum): from 8 s to 9 s (both of those: 4 steps) on 4 vCPUs (AMD EPYC), summing to 34 s.", "r²SCAN+rVV10 single point with band energies, 6 runs (6 atoms): from 9 s (35 k-points, bands at 15 k-points, cell with vacuum) to 16 s (30 k-points, bands at 80 k-points) on 4 vCPUs (AMD EPYC), summing to 74 s.", "HSE06 single point with band energies, 2 runs (6 atoms, bands at 7 k-points): 12 s (128 k-points) and 14 s (30 k-points) on 16 vCPUs (AMD EPYC).", "r²SCAN+rVV10+SOC single point with band energies (6 atoms, 20 k-points, bands at 14 k-points, cell with vacuum): 8 s on 16 vCPUs (AMD EPYC).", "Together these used 22 vCPU-minutes."]}}